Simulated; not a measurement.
{"formula": "Ba5GaRu2O11", "space_group": "Pnma", "property": "Mössbauer parameters", "of": {"nucleus": "99Ru"}, "method": {"name": "r²SCAN", "program": "dft", "known_error": "In our tests its isomer shifts missed 11 measured ones by 0.06 mm/s on average, of a range of 1.9."}, "notes": ["The parameters are for atoms at rest. Velocities are for the γ ray of 89.4 keV. The coupling is eQVzz, for the excited level's tabulated quadrupole moment Q of +231 mb (Stone, IAEA, INDC(NDS)-0833, 2021). A site's number counts its element's sites in the structure's order.", "The hyperfine field rests on the calculated magnetic order, leaves out its orbital and dipolar parts, which can be as large, and isn't given as a value. In our tests on two oxides, with parallel spins, it was 0.9 and 2.9 times the measured one.", "The isomer shift is against Ru metal, from the density at the nucleus by a straight line that is fitted to the measured shifts of 11 sites. Four of those are complex ions, which we calculated in salts of our own choice. We haven't compared this nucleus's calculated couplings with measured ones.", "The gradients are those of the magnetic state, whose order, uneven filling of the orbitals or slight distortion can give a site a gradient or an asymmetry that the structure's symmetry forbids.", "The gradient at Ru depends on how its open d shell is filled, which spin–orbit coupling, left out here, can change. In our tests on four salts of Fe with nearly degenerate d orbitals, the splittings were mostly 1.6 to 3 times too large.", "The remaining notes are on the crystal's structure and ground state.", "r²SCAN can choose the wrong magnetic order, or give one to a crystal that really has none."], "caution": "The crystal's structure or ground state is in some doubt; see the notes after the results.", "values": {"sites": {"Ru1": {"isomer_shift_mm_per_s": 0.03, "quadrupole_coupling_mm_per_s": 0.16, "Vzz_1e21_V_per_m2": 2.0, "asymmetry": 0.67, "Vzz_axis": "along b", "contact_hyperfine_field_T": null}, "Ru2": {"isomer_shift_mm_per_s": -0.26, "quadrupole_coupling_mm_per_s": 0.86, "Vzz_1e21_V_per_m2": 11.1, "asymmetry": 0.08, "Vzz_axis": "towards a neighbouring O", "contact_hyperfine_field_T": null}}, "mean_isomer_shift_mm_per_s": -0.11}, "structure": {"cell": {"a": 19.006, "b": 5.837, "c": 11.072}, "sites": [["Ba", "4c", 0.0266, 0.25, 0.1079], ["Ba", "4c", 0.067, 0.25, 0.4696], ["Ba", "4c", 0.2504, 0.25, 0.8676], ["Ba", "4c", 0.3297, 0.25, 0.5462], ["Ba", "4c", 0.3628, 0.25, 0.19], ["Ga", "4c", 0.1904, 0.25, 0.2361], ["Ru", "4c", 0.0675, 0.25, 0.7917], ["Ru", "4c", 0.4366, 0.25, 0.7971], ["O", "4c", 0.149, 0.25, 0.6896], ["O", "4c", 0.2323, 0.25, 0.0884], ["O", "4c", 0.2524, 0.25, 0.3602], ["O", "4c", 0.4088, 0.25, 0.9591], ["O", "4c", 0.4715, 0.25, 0.6233], ["O", "8d", 0.0158, 0.0201, 0.6795], ["O", "8d", 0.0993, 0.0142, 0.8941], ["O", "8d", 0.1352, 0.5078, 0.2491]], "relaxed_in": "r²SCAN", "starting_structure": "a calculated one from the Materials Project"}, "ground_state": {"method": "r²SCAN", "program": "dft", "energy_above_hull_meV_per_atom": 0, "magnetic_order": "antiferromagnetic"}, "notes_on_the_results": {"notes": ["At Ru1 the calculation gives a contact hyperfine field of size 45.8 T.", "At Ru2 the calculation gives a contact hyperfine field of size 32.3 T.", "By Löwdin's projections, Ru1's d orbitals hold 6.06 electrons, and dxy + dx²−y² − (dxz + dyz)/2 − dz² is +0.02, with z along the axis of Vzz; Ru2's d orbitals hold 6.24 electrons, and dxy + dx²−y² − (dxz + dyz)/2 − dz² is +0.55, with z along the axis of Vzz. These counts move charge from anions to cations, so they compare only between sites with like neighbours, and to about 0.03 electron. A positive imbalance makes Vzz more positive, but uneven p orbitals, which aren't counted, often outweigh it.", "The remaining notes are on the crystal's structure and ground state.", "Without a U, the gap in r²SCAN of a compound with moments on an open d shell can be several times too narrow.", "The ground state leaves out spin–orbit coupling, which is strong on Ru, and can change or remove the moments, and with them the order and any gap."]}, "run_times": {"this_property": ["r²SCAN single point with electric field gradients (152 atoms, 18 k-points, spin-polarised): 2.0 h on 16 vCPUs (Intel Xeon).", "r²SCAN single point (152 atoms, 18 k-points, spin-polarised): 84 min on 16 vCPUs (AMD EPYC).", "Together these used 55 vCPU-hours."]}}